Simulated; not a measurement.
{"formula": "Bi2PdZrO6", "space_group": "C2", "property": "point defect", "of": {"defect": "Zr vacancy"}, "method": {"name": "r²SCAN supercell at one k-point, searched from several starting structures in PBEsol, corrected for its size, and set against HSE06's band edges", "program": "VASP 6.6.1, with our DFT code for the band edges and the permittivity, and pydefect 0.10.1 for the correction"}, "notes": ["Charges from +2 to −4 were calculated, in a supercell of 60 atoms whose images lie 10.0 Å apart. There, at one mean-value k-point, away from Γ, VASP relaxed 41 defect structures with PBEsol, and then, with r²SCAN, the best at each charge that the defect held. A relaxation stops, often at its first step in the second functional, once it is predicted to gain under 4 meV more in the first or 8 meV in the second, and that gain is counted. One that runs out of steps may have up to 50 meV left. The size correction (after Kumagai and Oba) uses a static permittivity of 28 to 106 by axis.", "The band edges are HSE06's, by our DFT code, 2.6 eV apart. Aligned by the mean electrostatic potential, HSE06's valence-band top lies 0.71 eV below r²SCAN's, and its conduction-band bottom 0.50 eV above r²SCAN's, whose gap is 1.41 eV with the supercell's settings. These values leave out spin–orbit coupling, which narrows the ground state's gap by 0.09 eV. Unless it is said below, a deep level stays put while those edges move, so its depth changes by that edge's shift.", "Only the nearest neighbours are listed, so longer bonds may be left out.", "The remaining notes are on the crystal's structure and ground state.", "In our tests on compounds of Rh, Ir, Pd, Pt or Au with oxygen or a halogen, the gap in r²SCAN was typically 30 to 50% narrower than HSE06's, which may itself be too wide."], "caution": "Some of these results are doubtful; see the notes after them.", "structure": {"cell": {"a": 10.788, "b": 5.558, "c": 5.013, "beta": 109.64}, "sites": [["Bi", "4c", 0.2418, 0, 0.7317], ["Pd", "2a", 0, 0.9525, 0], ["Zr", "2b", 0, 0.4407, 0.5], ["O", "4c", 0.0864, 0.6979, 0.3004], ["O", "4c", 0.0894, 0.1953, 0.3003], ["O", "4c", 0.181, 0.3901, 0.813]], "relaxed_in": "r²SCAN", "starting_structure": "a calculated one from the Alexandria database"}, "values": {"stable_charges": null, "transition_levels": null, "formation_energy_with_fermi_level_at_valence_band_top_eV": null, "formation_energy_with_fermi_level_in_mid_gap_eV": null}, "ground_state": {"method": "r²SCAN", "program": "our DFT code", "energy_above_hull_meV_per_atom": 109, "magnetic_order": "none"}, "notes_on_the_results": {"notes": ["The defect's levels aren't settled, since at a charge of −2 and −4 the whole cell rearranged. Started from the same rearrangement, the perfect supercell gains nothing that matters in PBEsol, so the rearrangement is the defect's own, and reaches too far for this cell.", "The study goes on without counting those runs of the defect, so none of the numbers below is settled. That leaves no calculated state at a charge of −4, though one there may be stable. It may lie far lower, so any formation energy below may be far too high, and any charge beyond those that were calculated is a guess. As the Fermi level rises through the gap, the defect's charge goes from +1 to −2. (+1/−2) lies 0.63 eV above the valence-band top and 1.98 eV below the conduction-band bottom. It takes more than one electron at once (negative U), and there the charge 0 lies 0.23 eV higher and −1 lies 0.03 eV higher with its hole self-trapped (and its self-interaction taken out).", "At a charge of −2, its 6 nearest O (at first 2.07 to 2.13 Å away) move by up to 0.4 Å outwards and 0.3 Å inwards, and two O have formed a bond of 1.49 Å. At a charge of +1, with one unpaired electron and 58% of the atoms' spin on three O, one O atom nearby moves 2.5 Å, into the empty site, and then has 2 O at 1.37 to 1.45 Å.", "Formation energy, not settled: 3.33 eV with the Fermi level in mid-gap (4.04 eV at the valence-band top and 0.71 eV at the conduction-band bottom), under the conditions of growth that favour the defect most, with a chemical potential, counted from the element at 0 K, of −9.03 eV for Zr, in equilibrium with O₂ gas at 1000 K and 1 bar and solid ZrO₂ from the Materials Project. Under the conditions that favour it least, it costs 0.36 eV more. These energies put the crystal 109 meV per atom above its competing phases of other formulas, so it is taken as level with them, which narrows the chemical potentials' range or fixes them.", "At a charge of +1 the defect can capture an electron from the conduction-band bottom, which frees 1.75 eV. Its luminescence isn't settled, since its levels aren't, so these numbers are only for information. The atoms then move, by 12.6 amu^½ Å in mass-weighted distance, and give 0.65 eV to phonons, so the emission peaks at 1.10 eV. Of that relaxation, 0.23 eV is the correction for the cell's size, mostly for the ions' polarisation beyond it. The motion and its forces are only those within the cell. By the forces that set off that motion, the phonons' mean energy is 47 meV, and so the Huang–Rhys factor is 14. That makes the band 0.41 eV wide at half its height in the cold, and 0.48 eV at 300 K. The two states' parabolas cross 0.47 eV up, which is the classical barrier to capture without light. Any error in HSE06's gap passes into these energies. This capture is at the level (+1/0), 0.86 eV above the valence-band top and 1.75 eV below the conduction-band bottom. That isn't among the levels above, since the state at a charge of 0 misses being stable by 0.23 eV where it comes nearest. In that state, one O atom nearby moves 2.5 Å, into the empty site, and then has 2 O at 1.45 to 1.50 Å.", "At a charge of 0, −2 and −4 at least one starting structure didn't settle, or rearranged the whole cell, and is left out. At a charge of −2 or above, the vacancy's holes can bond the anions around it in many ways. So further starting structures brought those anions together, or moved one towards the empty site. The most promising new structures, if any, were also relaxed in r²SCAN, and count where it finds them clearly lower. A still lower one isn't ruled out.", "These further numbers aren't settled. A state at a charge of +2 isn't counted, since this method can't put a further, loosely held hole on the same footing as the trapped first one. States at a charge of −2 and −4 aren't counted, since the whole cell rearranged. If they are counted, then by r²SCAN's own states, at +2, +1, 0, −1, −2 and −4, without the trapped one, (+2/−4) lies 0.48 eV above the valence-band top, and the uncounted state at a charge of −2 misses being stable by 0.01 eV. The formation energy in mid-gap is then 1.08 eV, under the conditions of growth that favour the defect most."], "on_the_method": {"known_error": "This sort of defect wasn't checked systematically, but donors' levels deeper than 0.1 eV were 0.4 eV from measured ones on average, and anion vacancies' 0.6 eV; formation energies were 0.5 eV off for Schottky and Frenkel pairs, nearly all in halides, and a like calculation of neutral oxygen vacancies was 0.8 eV off."}}, "run_times": {"this_property": ["Our DFT code, r²SCAN single point (10 atoms, 72 k-points): 8 s on 4 vCPUs (Intel Xeon).", "Our DFT code, HSE06 single point with band energies (10 atoms, 135 k-points, bands at 6 k-points): 1.9 min on 16 vCPUs (AMD EPYC).", "Our DFT code, r²SCAN single point with band energies (10 atoms, 135 k-points, bands at 4 k-points): 17 s on 4 vCPUs (Intel Xeon).", "Our DFT code, r²SCAN DFPT Γ-point phonons, permittivity and Born charges with their ground state (10 atoms, 120 k-points, further k-points of its own for the field's response): 79 s on 16 vCPUs (AMD EPYC).", "Our DFT code, r²SCAN DFPT Γ-point phonons with their ground state (10 atoms, 480 k-points): 2.1 min on 16 vCPUs (Intel Xeon).", "pydefect, finite-size charge corrections, 43 runs: 2 to 4 s each on 4 vCPUs (AMD EPYC), summing to 1.8 min.", "Its runs, timed or not, include those on the perfect crystal, and any on an element, but not those behind its hull of competing phases."]}}